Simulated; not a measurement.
{"formula": "Pu3O5N", "space_group": "C2/c", "property": "Bader charges", "method": {"name": "r²SCAN+U (U = 1 eV on Pu), with Bader's analysis of the density", "program": "our DFT code", "known_error": "In our tests on over 100 crystals, our DFT code's and VASP's mean charges of an element differed by 0.01 e in the median, and by about 0.3 e at most, in perchlorates, where our DFT code's match a calculation with all the electrons."}, "notes": ["A Bader charge is not an oxidation state: in a salt it's usually smaller, and in an alloy it also counts how the atoms share the space.", "Our own script averages the atoms' charges, and gives any maximum of the density on a bond between two like atoms of a non-metal or metalloid to those atoms.", "Electrons between the atoms, as in an electride, count as an atom's unless the density has a maximum there.", "The values leave out spin–orbit coupling.", "The remaining notes are on the crystal's structure and ground state.", "r²SCAN+U can choose the wrong magnetic order, or give one to a crystal that really has none."], "caution": "The crystal's structure or ground state is in some doubt; see the notes after the results.", "structure": {"cell": {"a": 12.108, "b": 5.413, "c": 7.536, "beta": 108.07}, "sites": [["Pu", "4a", 0, 0, 0], ["Pu", "8f", 0.1661, 0.4943, 0.3328], ["N", "4e", 0, 0.2135, 0.25], ["O", "4e", 0, 0.7276, 0.25], ["O", "8f", 0.1651, 0.249, 0.0782], ["O", "8f", 0.1675, 0.2527, 0.5877]], "relaxed_in": "r²SCAN+U (U = 1 eV on Pu)", "starting_structure": "a calculated one from the Alexandria database"}, "values": {"mean_charges_e": {"Pu": 2.47, "N": -1.26, "O": -1.23}, "mean_basin_volumes_Å3": {"Pu": 15.1, "N": 13.0, "O": 11.8}}, "ground_state": {"method": "r²SCAN+U", "program": "our DFT code", "energy_above_hull_meV_per_atom": 90, "magnetic_order": "ferromagnetic"}, "notes_on_the_results": {"notes": ["The remaining notes are on the crystal's structure and ground state.", "The ground state's moments on plutonium are the spins alone, without the orbital moments that spin–orbit coupling brings. The real moments on plutonium, and their order, may be quite different, or they may vanish.", "The gap depends on the magnetic order: on the k-points of the final runs in r²SCAN+U, an order with opposed spins at +5.6 meV per Pu has a gap of about 0.3 eV, where the given order has none.", "The crystal comes out as a metal with its U, which suits insulators: a U favours moments, and an order of charges or orbitals that would open a gap can be missed."]}, "run_times": {"this_property": ["Our DFT code, r²SCAN+U single point with Bader charges (18 atoms, 400 k-points, spin-polarised): 6.2 min on 16 vCPUs (Intel Xeon)."]}}